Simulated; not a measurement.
{"formula": "Ag2Au3", "space_group": "C2/m", "property": "relaxed structure and formation energy", "method": {"name": "r²SCAN", "program": "our DFT code", "known_error": "On alloys and other crystals with few anions or none in our tests, it missed measured formation enthalpies by 0.05 eV per atom and volumes by 1.5% on average. Its competing phases and elements may have used any of our builds. Put on one zero, their energies agreed within 0.13 meV per atom in nine of ten, but about one magnetic run in fifty ended in another state."}, "notes": ["A learned potential took the relaxation's first steps, and DFT finished it. No distortion of lower symmetry was looked for, except any that an order of spins or orbitals brings, so the crystal may be unstable against one.", "The values with spin–orbit coupling rest on a further run, with no atom moved. All the others leave it out.", "The hull is built from a list of measured and predicted phases of these elements, in the same method. Most of those were relaxed by a learned potential and then loosely by DFT, which in a few left the potential's cell as it was.", "In our tests the cohesive energies of 22 transition metals missed by 0.4 eV per atom on average, and a compound carries its elements' errors in proportion.", "The states at the Fermi level are averaged over about 0.1 eV.", "A label such as Au1 counts that element's sites, in the structure's order.", "The formation energy is relative to fcc Ag and fcc Au."], "structure": {"cell": {"a": 9.639, "b": 2.907, "c": 7.122, "beta": 119.21}, "sites": [["Ag", "4i", 0.1991, 0, 0.7986], ["Au", "2a", 0, 0, 0], ["Au", "4i", 0.401, 0, 0.6024]], "relaxed_in": "r²SCAN", "before_relaxation": {"source": "a calculated one from the Alexandria database", "space_group": "C2/m", "cell": {"a": 9.753, "b": 2.908, "c": 7.204, "beta": 118.47}, "sites": [["Ag", "4i", 0.1992, 0, 0.7988], ["Au", "2a", 0, 0, 0], ["Au", "4i", 0.4007, 0, 0.6019]]}}, "values": {"formation_energy_eV_per_atom": -0.061, "energy_above_hull_meV_per_atom": 10, "cohesive_energy_eV_per_atom": 3.26, "band_gap_eV": 0.0, "states_at_fermi_level_per_eV_per_atom": 0.24, "unenhanced_sommerfeld_coefficient_mJ_per_K2_per_mol_of_atoms": 0.58, "density_g_per_cm3": 15.38, "volume_Å3_per_atom": 17.42, "magnetic_order": "none", "formation_energy_with_spin_orbit_eV_per_atom": -0.059, "band_gap_with_spin_orbit_eV": 0.0, "states_at_fermi_level_with_spin_orbit_per_eV_per_atom": 0.25, "dimensions_of_bonding": 3, "is_polar": false, "nearest_neighbours_Å": {"Ag–Au": 2.9, "Au–Au": 2.9}, "neighbours": {"Ag": "8 Au (4 at 2.90 and 4 at 2.92 Å) and 4 Ag (2 at 2.91 and 2 at 2.93 Å) [cuboctahedron]", "Au1": "6 Au (4 at 2.90 and 2 at 2.91 Å) and 6 Ag (2 at 2.90 and 4 at 2.92 Å) [cuboctahedron]", "Au2": "5 Ag (3 at 2.90 and 2 at 2.92 Å) and 7 Au (2 at 2.90, 3 at 2.91 and 2 at 2.93 Å) [cuboctahedron]"}, "lowest_mixture_of_other_formulas": [{"formula": "AgAu", "space_group": "P4/mmm", "share_of_atoms": 0.6, "formation_energy_eV_per_atom": -0.079, "structure_is_by_analogy": true}, {"formula": "AgAu3", "space_group": "Pm-3m", "share_of_atoms": 0.4, "formation_energy_eV_per_atom": -0.06, "structure_is_from": "the Materials Project"}], "energy_above_that_mixture_meV_per_atom": 10}, "repeats": [{"of": "relaxation and ground state", "report": ["VASP relaxed Ag₂Au₃ again in r²SCAN, from our DFT code's structure but with its own starting spins, with VASP's own PAW files and energies of the elements. Our DFT code's values are in brackets.", "It has space group C2/m, with a = 9.653 Å (9.639 Å), b = 2.877 Å (2.907 Å), c = 7.169 Å (7.122 Å), β = 118.85° (119.21°), and no atom shifted by more than 0.004 Å within the cell.", "Formation energy: −0.059 eV per atom (−0.061).", "Volume: 17.44 Å³ per atom (17.42).", "Gap: 0.00 eV (0.00)."], "run_times": {"this_calculation": ["The learned potential PET-OMat, finite-difference Hessian to precondition DFT's relaxation, 2 runs (5 atoms): 8 to 10 s each on 4 vCPUs (AMD EPYC)."]}}], "notes_on_the_results": {"notes": ["Another structure of this formula, one from OQMD in space group P4/m, lies 10 meV per atom below the crystal. That structure has a formation energy of −0.071 eV per atom and 17.4 Å³ per atom, and is listed with 10 atoms in its primitive cell. On its own mesh of k-points, that structure's gap is zero in r²SCAN.", "No lower state came from starting with parallel spins."]}, "run_times": {"relaxation_and_ground_state": ["The learned potential PET-MAD, first guess at the structure, which DFT may not use (5 atoms): 9 s on 4 vCPUs (AMD EPYC).", "Our DFT code, r²SCAN single point, 5 runs (5 atoms): from 10 s (400 k-points, spin-polarised, light settings) to 35 s (1,080 k-points) on 4 vCPUs (Intel Xeon), summing to 85 s.", "Our DFT code, r²SCAN relaxation, 2 runs (5 atoms): 8 s (432 k-points, 5 steps) and 21 s (1,080 k-points, 4 steps) on 16 vCPUs (Intel Xeon).", "Our DFT code, r²SCAN single point with band energies (5 atoms, 525 k-points, bands at 637 k-points): 12 s on 16 vCPUs (Intel Xeon).", "Our DFT code, r²SCAN single point with density of states (5 atoms, 240 k-points, 1,920-point k-mesh for the density of states): 7 s on 16 vCPUs (Intel Xeon).", "Our DFT code, r²SCAN+SOC single point with density of states (5 atoms, 240 k-points, 1,920-point k-mesh for the density of states): 27 s on 16 vCPUs (Intel Xeon).", "Together these used 26 vCPU-minutes."]}}